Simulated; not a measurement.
{"formula": "TlMnIO6", "space_group": "P312", "property": "relaxed structure and formation energy", "method": {"name": "r²SCAN", "program": "our DFT code", "known_error": "On oxides and halides in our tests, it missed measured formation enthalpies by 0.07 eV per atom and volumes by 1% on average. Its competing phases and elements may have used any of our builds. Put on one zero, their energies agreed within 0.13 meV per atom in nine of ten, but about one magnetic run in fifty ended in another state."}, "notes": ["A learned potential took the relaxation's first steps, and DFT finished it. No distortion of lower symmetry was looked for, except any that an order of spins or orbitals brings, so the crystal may be unstable against one.", "The values with spin–orbit coupling rest on a further run, with no atom moved and the spins started along c. All the others leave it out. In our tests on six compounds, our DFT code and VASP differed by 0.01 eV per atom on average in the coupling's effect on the formation energy.", "The hull is built from a list of measured and predicted phases of these elements, in the same method. Most of those were relaxed by a learned potential and then loosely by DFT, which in a few left the potential's cell as it was.", "In our tests the cohesive energies of 22 transition metals missed by 0.4 eV per atom on average, and a compound carries its elements' errors in proportion.", "Without spin–orbit coupling, which lowers free atoms of Tl, Pb, Bi and Po, the cohesive energy is too high.", "Our list of phases has no other structure of this formula, so none was compared.", "Its gap is called direct or indirect in the zone of the magnetic cell, which is twice as large as the crystal's primitive cell and folds its bands.", "r²SCAN can choose the wrong magnetic order, or give one to a crystal that really has none."], "caution": "Some of these results are doubtful; see the notes after them.", "structure": {"cell": {"a": 5.035, "c": 6.309}, "sites": [["Tl", "1a", 0, 0, 0], ["Mn", "1d", "1/3", "2/3", 0.5], ["I", "1f", "2/3", "1/3", 0.5], ["O", "6l", 0.3805, 0.0014, 0.6681]], "relaxed_in": "r²SCAN", "before_relaxation": {"source": "a calculated one, made by putting other elements into a structure from the Materials Project or the Crystallography Open Database and relaxing it with the learned potential PET-OMat", "space_group": "P312", "cell": {"a": 5.132, "c": 6.332}, "sites": [["Tl", "1a", 0, 0, 0], ["Mn", "1d", "1/3", "2/3", 0.5], ["I", "1f", "2/3", "1/3", 0.5], ["O", "6l", 0.3829, 0.0038, 0.6707]]}}, "values": {"formation_energy_eV_per_atom": -0.981, "energy_above_hull_meV_per_atom": 25, "cohesive_energy_eV_per_atom": 3.6, "band_gap_eV": 1.8, "gap_is_direct": true, "least_direct_gap_eV": 1.8, "density_g_per_cm3": 5.78, "volume_Å3_per_atom": 15.39, "magnetic_order": "antiferromagnetic", "kind_of_order_is_decided_in_this_method": true, "net_moment_μB_per_formula_unit": 0.0, "formation_energy_with_spin_orbit_eV_per_atom": -0.949, "band_gap_with_spin_orbit_eV": 1.8, "dimensions_of_bonding": 3, "is_polar": false, "nearest_neighbours_Å": {"I–O": 1.89, "Mn–O": 1.9, "Tl–O": 2.84}, "neighbours": {"Tl": "6 O at 2.84 Å", "Mn": "6 O at 1.90 Å [MnO₆ octahedron, angles 80 to 98°]", "I": "6 O at 1.89 Å [IO₆ octahedron, angles 80 to 98°]", "O": "1 I at 1.89 Å, 1 Mn at 1.90 Å (I–O–Mn 100°) and 1 Tl at 2.84 Å"}, "lowest_mixture_of_other_formulas": [{"formula": "Tl(IO3)3", "space_group": "R-3", "share_of_atoms": 0.374, "formation_energy_eV_per_atom": -0.376, "structure_is_from": "the Materials Project"}, {"formula": "MnO2", "space_group": "P4_2/mnm", "share_of_atoms": 0.333, "formation_energy_eV_per_atom": -2.008, "structure_is_from": "the Materials Project"}, {"formula": "Tl6IO12", "space_group": "R-3", "share_of_atoms": 0.235, "formation_energy_eV_per_atom": -0.712, "structure_is_from": "Alexandria"}, {"formula": "Tl2(IO3)3", "space_group": "P-1", "share_of_atoms": 0.058, "formation_energy_eV_per_atom": -0.489, "structure_is_from": "the Materials Project"}], "energy_above_that_mixture_meV_per_atom": 25}, "notes_on_the_results": {"notes": ["Through its 6 O, Tl shares corners with 6 Mn and 6 I. Through its 6 O, Mn shares edges with 3 I, and corners with 6 Tl. Through its 6 O, I shares edges with 3 Mn, and corners with 6 Tl.", "The formation energy is relative to hcp Tl, antiferromagnetic δ-Mn (lower in r²SCAN than its usual form), solid I₂ and O₂ molecules.", "Without a U, the gap in r²SCAN of a compound with moments on an open d shell can be several times too narrow."]}, "run_times": {"relaxation_and_ground_state": ["Our DFT code, r²SCAN single point, 8 runs: from 10 s (9 atoms, 81 k-points, light settings) to 29 s (18 atoms, 48 k-points, spin-polarised, light settings) on 4 vCPUs (Intel Xeon), summing to 2.4 min.", "Our DFT code, r²SCAN relaxation (9 atoms, 81 k-points, spin-polarised, 7 steps): 30 s on 4 vCPUs (Intel Xeon).", "Our DFT code, r²SCAN relaxation, 3 runs (spin-polarised): from 6 s (9 atoms, 294 k-points, 2 steps) to 25 s (18 atoms, 192 k-points, 4 steps) on 16 vCPUs, summing to 43 s.", "Our DFT code, r²SCAN single point with band energies, 2 runs (18 atoms, 192 k-points, spin-polarised): 17 s (bands at 5 k-points) and 56 s (bands at 78 k-points) on 16 vCPUs (Intel Xeon).", "Our DFT code, r²SCAN single point with band energies (18 atoms, 24 k-points, bands at 12 k-points, spin-polarised): 29 s on 4 vCPUs (Intel Xeon).", "Our DFT code, r²SCAN+SOC single point with band energies (18 atoms, 24 k-points, bands at 12 k-points): 25 s on 16 vCPUs (Intel Xeon).", "Together these used 51 vCPU-minutes."]}}